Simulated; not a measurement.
{"material": "amorphous SiO₂/largely crystalline HfO₂ with an oxide layer of 50% Gd and 50% Sc, at 3.6×10¹⁴ cations/cm²", "family": "thinner and thicker dipole layers between amorphous silica and largely crystalline hafnia", "design": {"dopant": "Gd", "codopant": "Sc", "share": 50, "cations": 4}, "added_cations_1e14_per_cm2": {"Gd": 1.81, "Sc": 1.81}, "method": "Learned potentials made this structure. NEP89 quenched the two films, and PET-MAD relaxed them, and then, with every mass set to 25 u, melted the middle of the stack at 5000 K, held it at 3200 K for 4.5 ps, cooled it to 1400 K in 9 ps and then to 100 K, and relaxed it. r²SCAN in VASP at 420 eV (PAW, Γ point, dipole correction) then relaxed it for up to 12 steps, towards 0.12 eV/Å. Atoms tagged 0 stayed where the potentials put them, and those tagged 2 moved as one body. A threshold shift is the vacuum step of a blank, which is the same stack with a layer of HfO₂, less this stack's. The learned potential is poor for open 4f shells, so it melted Y in place of Gd, and only the DFT relaxation tells the two apart. There Gd is trivalent, with its 4f electrons held in the core, so their levels are left out of the gap. Our DFT code has no PAW file of Eu, Gd or Yb with 4f in the core, so VASP calculated these cells. The undoped ones are our DFT code's. The blank's layer has as many cations as this one. What HSE06 adds to the blank is taken from a blank with eight. No cell was tested for whether bonds still join the silica to the hafnia.", "check_against_measurements": "At this dose the method failed its check. With La, Al and Y, mean shifts from the blank were 0.165 V off, where predicting no shift gives 0.166, though the three came out in the measured order. From the stack with no layer, which wasn't the check's zero, they were 0.05 V off. The measured values were interpolated or scaled from other doses, and the other elements and quantities are unchecked at this one. Measured with Gd alone, in other stacks: about −0.35 V from a cap of unknown dose, though +0.11 V without the gate's silicon overlayer (Caraveo-Frescas et al., Applied Physics Letters, 2012). Measured with Sc alone, in other stacks: −0.05 V for a whole film of its oxide, with fixed charge taken out (Adachi et al., ECS Transactions 11(4), 157, 2007).", "limits": "There is no silicon channel, gate metal or fixed charge, and the layer was put at the interface by hand. The potentials have no explicit long-range electrostatics. PET-MAD's energies favour large dipoles more than r²SCAN's do, so it probably exaggerates differences between layers. The slab's free faces can set its gap. The melt's height is fixed by an assumed volume for each oxide, which the added thickness mostly repeats.", "note": "This is one small glass. Its step scatters from glass to glass by 0.6 to 1.2 V, depending on the layer, so only the mean of many is a prediction. A state's shares are of its weight inside VASP's PAW spheres, and another division would give other shares.", "zero_of_the_shifts": "The blank only adds HfO₂ to HfO₂, which should shift nothing, yet its vacuum step lies 0.21 ± 0.05 V from that of the stack with no layer, for an unknown cause. So the zero of these shifts is unsure by about that much, and those from the blank were mostly more negative than the measured ones. This layer's mean shift is negative from the blank and positive from the stack with no layer, so the calculation doesn't show which way it moves a threshold.", "threshold_shift_of_all_cells_V": {"mean": -0.132, "standard_error": 0.083, "cells": 128, "mean_from_the_stack_with_no_layer": 0.081}, "r2SCAN": {"vacuum_step_hafnia_less_silica_eV": -0.296, "slab_gap_eV": 3.79, "highest_filled_state_shares": {"O": 0.94, "Si": 0.0, "Hf": 0.06, "Gd": 0.0, "Sc": 0.0}, "lowest_empty_state_shares": {"O": 0.13, "Si": 0.01, "Hf": 0.68, "Gd": 0.04, "Sc": 0.14}, "threshold_shift_V": -1.302, "largest_force_left_eV_per_angstrom": 0.174, "dopants": {"Gd": {"effective_coordination_number": 5.14, "oxygen_bond_angstrom": 2.278, "share_of_its_oxygens_on_Si": 0.64, "share_of_its_oxygens_on_Hf": 0.73}, "Sc": {"effective_coordination_number": 4.59, "oxygen_bond_angstrom": 2.052, "share_of_its_oxygens_on_Si": 0.36, "share_of_its_oxygens_on_Hf": 0.91}}, "Si_O_Si_bridges": 41, "oxygens_on_one_Si": 14, "O_O_bonds": 0}, "structure_from_the_learned_potentials": {"cell_angstrom": [10.5, 10.5, 28.0], "elements": "O O Si O O Si O Si Si O O O Si O O O O O O O O O O Si O O O O O Si Si O Si Si O O O O Si O O O O Si Si O Si Si Si O O Si Si O Si O O O Si O O O Si O Si O O Si O O O Si O O Hf O O O Hf O Hf O O O O O O Hf O O Hf O O O O O Hf O Hf O Hf O Hf O Hf Hf O Hf Hf Hf O Hf O O Hf O O Hf O Hf O Hf O O O O O O O O Hf Hf O Hf O O O O Hf O Hf O O O Gd Sc O O O O Gd O O Sc", "tags": "1011100100000111101111000110011001011110001000101000001011010010000110101212212112111221121111211222112222122221212121221122122111121112222112121111111111", "positions_angstrom": [[6.441, 7.126, 11.143], [4.267, 9.809, 9.005], [3.469, 1.675, 11.687], [10.13, 3.025, 13.912], [2.606, 1.839, 13.063], [1.011, 0.326, 6.958], [6.202, 9.382, 7.085], [5.998, 1.129, 12.751], [4.406, 6.244, 7.427], [1.91, 1.123, 5.856], [3.037, 5.492, 7.817], [6.726, 3.792, 5.397], [10.164, 8.204, 6.845], [1.111, 6.498, 10.235], [4.697, 0.623, 11.929], [9.126, 8.803, 14.174], [9.177, 1.0, 15.096], [7.624, 4.59, 7.815], [2.339, 9.062, 10.707], [6.514, 7.238, 13.849], [2.713, 1.108, 10.378], [6.558, 10.5, 13.815], [8.337, 10.475, 8.075], [10.288, 6.881, 9.387], [7.386, 8.302, 9.124], [1.846, 4.02, 9.569], [8.196, 8.938, 11.658], [5.408, 3.419, 7.679], [9.9, 5.67, 8.381], [9.51, 9.099, 12.585], [5.643, 6.92, 12.509], [10.489, 1.35, 7.663], [3.357, 1.663, 6.383], [1.63, 5.059, 10.773], [8.288, 2.269, 6.744], [0.664, 4.408, 11.896], [2.989, 5.533, 11.551], [3.507, 4.369, 13.931], [7.767, 7.821, 10.588], [9.252, 4.658, 5.893], [2.946, 2.609, 7.664], [0.332, 9.541, 6.232], [5.456, 2.286, 13.794], [2.288, 4.052, 7.992], [7.985, 3.82, 6.425], [8.599, 2.178, 9.379], [7.786, 2.766, 10.686], [4.647, 9.438, 7.464], [2.764, 10.155, 9.588], [0.233, 6.815, 6.21], [1.908, 10.267, 8.182], [6.268, 4.406, 8.668], [8.918, 1.454, 7.982], [4.84, 5.424, 6.061], [9.815, 4.184, 12.754], [10.433, 8.205, 8.459], [10.132, 0.017, 12.271], [6.62, 3.759, 10.1], [7.622, 9.087, 7.739], [9.063, 6.867, 10.441], [4.16, 0.255, 6.611], [5.475, 5.844, 8.635], [9.348, 2.612, 15.369], [4.175, 7.852, 7.217], [10.364, 5.351, 6.848], [8.543, 8.26, 6.686], [1.026, 4.237, 6.991], [3.992, 4.529, 12.395], [4.051, 3.194, 11.477], [4.233, 2.712, 5.467], [7.1, 1.651, 11.661], [5.255, 3.833, 6.082], [9.372, 5.471, 13.653], [6.727, 0.798, 22.543], [2.636, 9.726, 15.887], [6.73, 4.297, 22.553], [1.476, 0.796, 22.543], [0.167, 0.907, 18.884], [2.772, 9.538, 22.174], [2.008, 9.489, 13.847], [5.043, 6.122, 18.149], [9.497, 2.546, 20.784], [4.458, 0.016, 15.469], [7.88, 3.308, 15.386], [5.397, 5.312, 12.517], [9.169, 7.798, 22.595], [6.775, 6.044, 20.591], [3.48, 2.558, 15.053], [8.848, 6.843, 15.91], [6.772, 9.548, 20.586], [2.879, 5.89, 15.581], [2.898, 2.142, 18.221], [2.609, 3.956, 16.16], [3.77, 7.948, 15.533], [6.776, 2.554, 20.589], [0.145, 7.901, 12.54], [4.75, 2.418, 18.382], [1.524, 6.042, 20.591], [2.774, 2.542, 22.177], [6.728, 7.799, 22.544], [8.669, 9.654, 16.035], [1.866, 6.622, 13.928], [8.024, 9.544, 22.169], [4.244, 9.54, 20.784], [0.11, 0.796, 21.069], [8.024, 2.544, 22.173], [5.062, 2.561, 16.418], [8.024, 6.045, 22.176], [2.773, 6.04, 22.178], [0.109, 7.795, 21.07], [3.917, 7.792, 22.601], [5.442, 8.858, 14.805], [3.922, 4.29, 22.603], [5.506, 0.657, 18.916], [5.358, 7.792, 21.073], [0.244, 7.658, 18.963], [4.246, 6.042, 20.79], [0.495, 9.49, 18.32], [1.476, 7.792, 22.546], [0.113, 4.295, 21.074], [10.301, 2.87, 16.6], [2.25, 8.1, 12.482], [9.169, 0.792, 22.594], [9.496, 9.546, 20.778], [5.629, 7.926, 18.821], [3.917, 0.787, 22.596], [1.526, 2.552, 20.59], [8.731, 9.315, 18.044], [0.445, 4.333, 18.895], [3.153, 6.201, 17.748], [6.748, 9.596, 18.386], [5.363, 4.294, 21.077], [2.055, 1.209, 15.605], [1.002, 2.583, 18.195], [2.38, 9.493, 17.788], [4.249, 2.544, 20.79], [1.522, 9.543, 20.587], [9.172, 4.293, 22.597], [5.358, 0.792, 21.071], [5.502, 5.747, 16.312], [10.361, 7.031, 14.653], [1.48, 4.294, 22.551], [5.251, 4.285, 18.918], [9.497, 6.045, 20.787], [0.75, 0.902, 13.782], [6.545, 1.629, 15.453], [1.034, 6.374, 16.268], [8.712, 3.652, 11.699], [6.713, 8.712, 16.289], [0.246, 9.399, 16.256], [7.363, 5.607, 15.159], [4.357, 7.892, 12.751], [7.281, 0.532, 16.886], [1.234, 6.083, 18.397]]}, "structure_after_r2SCAN": {"cell_angstrom": [10.5, 10.5, 28.0], "elements": "O O Si O O Si O Si Si O O O Si O O O O O O O O O O Si O O O O O Si Si O Si Si O O O O Si O O O O Si Si O Si Si Si O O Si Si O Si O O O Si O O O Si O Si O O Si O O O Si O O Hf O O O Hf O Hf O O O O O O Hf O O Hf O O O O O Hf O Hf O Hf O Hf O Hf Hf O Hf Hf Hf O Hf O O Hf O O Hf O Hf O Hf O O O O O O O O Hf Hf O Hf O O O O Hf O Hf O O O Gd Sc O O O O Gd O O Sc", "tags": "1011100100000111101111000110011001011110001000101000001011010010000110101212212112111221121111211222112222122221212121221122122111121112222112121111111111", "positions_angstrom": [[6.525, 7.107, 11.125], [4.267, 9.809, 9.005], [3.46, 1.65, 11.663], [10.178, 3.067, 13.818], [2.631, 1.772, 13.06], [1.011, 0.326, 6.958], [6.202, 9.382, 7.085], [6.02, 1.066, 12.652], [4.406, 6.244, 7.427], [1.91, 1.123, 5.856], [3.037, 5.492, 7.817], [6.726, 3.792, 5.397], [10.164, 8.204, 6.845], [1.16, 6.503, 10.15], [4.709, 0.602, 11.824], [9.454, 9.047, 13.954], [9.094, 1.082, 14.967], [7.624, 4.59, 7.815], [2.378, 9.022, 10.641], [6.594, 7.217, 13.786], [2.692, 1.1, 10.356], [6.576, 10.408, 13.671], [8.337, 10.475, 8.075], [10.288, 6.881, 9.387], [7.386, 8.302, 9.124], [1.856, 4.002, 9.56], [8.319, 8.999, 11.548], [5.408, 3.419, 7.679], [9.9, 5.67, 8.381], [9.723, 9.174, 12.332], [5.71, 6.884, 12.467], [10.489, 1.35, 7.663], [3.357, 1.663, 6.383], [1.663, 5.08, 10.73], [8.288, 2.269, 6.744], [0.686, 4.476, 11.852], [3.039, 5.538, 11.483], [3.543, 4.325, 13.879], [7.819, 7.834, 10.569], [9.252, 4.658, 5.893], [2.946, 2.609, 7.664], [0.332, 9.541, 6.232], [5.498, 2.226, 13.698], [2.288, 4.052, 7.992], [7.985, 3.82, 6.425], [8.599, 2.178, 9.379], [7.804, 2.787, 10.678], [4.647, 9.438, 7.464], [2.766, 10.161, 9.572], [0.233, 6.815, 6.21], [1.908, 10.267, 8.182], [6.268, 4.406, 8.668], [8.918, 1.454, 7.982], [4.84, 5.424, 6.061], [9.845, 4.241, 12.705], [10.433, 8.205, 8.459], [10.42, 0.042, 11.95], [6.621, 3.765, 10.096], [7.622, 9.087, 7.739], [9.079, 6.834, 10.443], [4.16, 0.255, 6.611], [5.475, 5.844, 8.635], [9.392, 2.675, 15.263], [4.175, 7.852, 7.217], [10.364, 5.351, 6.848], [8.543, 8.26, 6.686], [1.026, 4.237, 6.991], [4.014, 4.509, 12.343], [4.033, 3.17, 11.437], [4.233, 2.712, 5.467], [7.144, 1.637, 11.614], [5.255, 3.833, 6.082], [9.449, 5.556, 13.607], [6.886, 0.795, 22.324], [2.681, 9.665, 15.781], [6.89, 4.294, 22.334], [1.635, 0.793, 22.325], [0.36, 0.925, 18.675], [2.931, 9.535, 21.956], [2.032, 9.401, 13.764], [5.061, 6.12, 18.054], [9.657, 2.543, 20.565], [4.484, -0.023, 15.345], [7.957, 3.433, 15.319], [5.417, 5.293, 12.454], [9.328, 7.795, 22.377], [6.935, 6.041, 20.372], [3.546, 2.479, 15.008], [8.993, 7.277, 15.721], [6.931, 9.544, 20.367], [2.91, 5.823, 15.464], [3.089, 2.064, 18.049], [2.612, 3.884, 16.094], [3.808, 7.892, 15.391], [6.936, 2.551, 20.37], [0.262, 7.88, 12.325], [4.912, 2.406, 18.241], [1.683, 6.039, 20.372], [2.933, 2.538, 21.958], [6.887, 7.796, 22.326], [8.734, 9.538, 15.871], [1.955, 6.596, 13.776], [8.183, 9.541, 21.951], [4.403, 9.537, 20.565], [0.269, 0.792, 20.851], [8.184, 2.541, 21.955], [5.182, 2.547, 16.277], [8.184, 6.042, 21.957], [2.932, 6.036, 21.96], [0.268, 7.792, 20.851], [4.077, 7.789, 22.382], [5.468, 8.847, 14.709], [4.081, 4.287, 22.384], [5.659, 0.646, 18.731], [5.518, 7.789, 20.854], [0.3, 7.669, 18.776], [4.406, 6.039, 20.572], [0.575, 9.504, 18.154], [1.635, 7.788, 22.327], [0.272, 4.292, 20.855], [10.391, 2.857, 16.462], [2.372, 8.067, 12.373], [9.328, 0.789, 22.376], [9.655, 9.543, 20.559], [5.72, 7.906, 18.658], [4.076, 0.784, 22.378], [1.686, 2.548, 20.371], [8.838, 9.323, 17.862], [0.583, 4.29, 18.702], [3.194, 6.148, 17.561], [6.838, 9.568, 18.206], [5.522, 4.291, 20.859], [2.124, 1.165, 15.579], [1.209, 2.581, 17.953], [2.46, 9.322, 17.652], [4.408, 2.541, 20.571], [1.682, 9.54, 20.368], [9.331, 4.29, 22.378], [5.517, 0.789, 20.852], [5.577, 5.767, 16.237], [10.524, 7.15, 14.435], [1.639, 4.291, 22.333], [5.38, 4.284, 18.734], [9.656, 6.042, 20.568], [0.693, 0.81, 13.796], [6.708, 1.658, 15.303], [1.063, 6.358, 16.068], [8.719, 3.706, 11.671], [6.759, 8.612, 16.159], [0.366, 9.507, 16.084], [7.507, 5.783, 15.235], [4.445, 7.89, 12.67], [7.307, 0.412, 16.67], [1.274, 6.08, 18.22]]}, "run_times": ["melt and quench of 2 cells with the learned potential PET-MAD, 64 runs (154 atoms): 2,725 to 5,747 s each on 4 vCPUs (AMD EPYC, Intel Xeon).", "r²SCAN relaxation in VASP, 128 runs (154 atoms): 889 to 4,118 s each on 16 vCPUs (AMD EPYC, Intel Xeon).", "HSE06 single point in VASP, 4 runs (154 atoms): 1,072 to 1,148 s each on 16 vCPUs (AMD EPYC, Intel Xeon)."]}